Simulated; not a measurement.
{"formula": "Y3ScAu4", "space_group": "P4/mmm", "property": "optical response and colour of a metal", "method": {"name": "r²SCAN", "program": "dft", "known_error": "In our tests on 21 metals, its reflectance near 633 nm missed the measured one by 4 percentage points in the median, but by 19 to 28 in copper, TiN and AuAl₂, and in an earlier test by 38 in VN."}, "notes": ["The spectrum is that of independent particles, without local fields or spin–orbit coupling. The free electrons' damping isn't calculated, but taken as 0.1 eV. The transitions between bands are smeared by 0.1 eV, and their lifetimes, which would smooth peaks and dips, are left out.", "A reflectance is a flat surface's at normal incidence, and the colour is that of its mirror reflection in daylight. They and ε are means over polarisations. The film is free-standing and has that mean ε, and the sunlight is AM1.5G. The sphere is far smaller than the wavelength, and a value for a range is a mean over photon energy. The dip is the lowest clear local minimum from 390 to 750 nm, and its place is only rough.", "r²SCAN puts the filled d bands of Au too high, so any transitions from them begin too low, in a true metal by some tenths of an eV.", "The lowest plasmon is taken as the first energy at which ε₁ rises through zero with an ε₂ under 2, or under 5 if that zero is sharp. The strongest peak of energy loss can lie far higher. Over 8 eV ε₁ often grazes zero, so the plasmon can be many eV wide, and another zero could have counted. Its energy hasn't been tested against measurement."], "structure": {"cell": {"a": 3.526, "c": 14.214}, "sites": [["Y", "1a", 0, 0, 0], ["Y", "2g", 0, 0, 0.2569], ["Sc", "1b", 0, 0, 0.5], ["Au", "2h", 0.5, 0.5, 0.1275], ["Au", "2h", 0.5, 0.5, 0.3904]], "relaxed_in": "r²SCAN", "starting_structure": "a calculated one from the Alexandria database"}, "values": {"unscreened_plasma_energy_of_free_electrons_eV": 5.12, "least_unscreened_plasma_energy_over_polarisations_eV": 4.53, "polarisation_of_plasmon_and_onset": "across c", "lowest_plasmon_eV": 12.16, "interband_onset_eV": null, "reflectance_percent": {"450 nm": 30, "550 nm": 37, "633 nm": 49, "650 nm": 53}, "permittivity_at_633_nm": {"ε1": -3.2, "ε2": 6.0}, "dip_in_reflectance": {"wavelength_nm": 460, "reflectance_percent": 29}, "interband_ε2": {"0.5 eV": 66, "0.75 eV": 49, "1 eV": 24, "1.25 eV": 9.8, "1.5 eV": 6.5, "2 eV": 5.8, "3 eV": 7.0, "5 eV": 6.6}, "plasmonic_quality_−ε1/ε2_at_633_nm": 0.54, "colour_CIELAB": {"L*": 68, "a*": 7, "b*": 11, "C*": 13}, "sunlight_absorbed_by_an_opaque_piece_percent": 39, "daylight_through_a_10_nm_film_percent": 54, "width_of_hyperbolic_range_eV": 0.0, "absorption_of_a_small_sphere_in_water_um2_per_um3": {"400 to 700 nm": 29, "700 to 1350 nm": 7.0}, "mean_interband_ε2_from_800_to_2500_nm": 29}, "ground_state": {"method": "r²SCAN", "program": "dft", "energy_above_hull_meV_per_atom": 40, "magnetic_order": "none"}, "notes_on_the_results": {"notes": ["The free electrons' plasma energy is 5.12 eV (5.4 across c and 4.5 along c). The plasmon is given for light polarised across c, where the crystal conducts best. That polarisation's ε₁ first rises through zero at 2.30 eV, but with an ε₂ of 6.2 that is too damped to count as a plasmon. The lowest zero that is sharp, or has little loss, is the plasmon at 12.16 eV.", "Up to 8 eV, the mean ε₂ of the transitions between bands has local peaks of 8.7 at 3.6 eV and 9.0 at 5.8 eV. For light polarised across c, the ε₂ of the transitions between bands is already over 1 at 0.3 eV, the lowest energy that is looked at, so no onset is given. A clear window, in which it stays under 1 just above the plasmon, is looked for only where the plasmon lies under 5 eV.", "At 633 nm, depending on the polarisation, it reflects 48% across c and 50% along c, a contrast of 2 points.", "Between 0.5 and 5 eV, a small sphere of it in water absorbs with its most prominent peak at 1.96 eV, where its cross-section for each volume is 35 μm² per μm³ and ε is −3.1 + 5.9i for the polarisation that absorbs most. By 5 eV that cross-section has risen further, to 48. The sphere's plasmon needs ε₁ near −3.5 and a small ε₂.", "From 5.76 eV to 5.99 eV, ε₁ is negative for one polarisation and positive for another, and that is the widest of several such stretches. But to count as hyperbolic it has to be larger in size than ε₂ in both, and no such range is 0.05 eV wide. Within that stretch it comes nearest at 5.92 eV, where ε is −1.1 + 8.0i across c and 1.6 + 11i along c."]}, "run_times": {"this_property": ["r²SCAN single point with independent-particle optics (8 atoms, 324 k-points, 162-point k-mesh for the optics, 135 bands, k·p interpolation between the k-points): 79 s on 4 vCPUs (AMD EPYC)."]}}